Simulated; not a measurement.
{"formula": "Mg2In3TiS8", "space_group": "R-3m", "property": "band gap and magnetic moments under pressure", "method": {"name": "r²SCAN, from cells of slightly less and more volume with the shape and atoms relaxed, at 0 K", "program": "dft", "known_error": "In our tests of r²SCAN on nine mostly stiff crystals without moments, the gap's dE/d ln V was on average 1.0 eV from the measured one and its dE/dP 7 meV per GPa, though a soft crystal's error per GPa can be many times that, and those tests say nothing of a magnet's slopes."}, "notes": ["The remaining notes are on the crystal's structure and ground state.", "r²SCAN can choose the wrong magnetic order, or give one to a crystal that really has none."], "caution": "Some of these results are doubtful; see the notes after them.", "values": {"gap_slope_with_pressure_meV_per_GPa": -2.3, "gap_slope_with_log_volume_eV": 0.17, "least_direct_gap_slope_with_log_volume_eV": -0.02, "log_moment_slope_with_log_volume": 0.22, "hydrostatic_bulk_modulus_GPa": 74.8}, "structure": {"cell": {"a": 7.609, "c": 18.368}, "sites": [["Mg", "6c", 0, 0, 0.3759], ["In", "9d", 0.5, 0, 0.5], ["Ti", "3a", 0, 0, 0], ["S", "6c", 0, 0, 0.2423], ["S", "18h", 0.1546, 0.8454, 0.0815]], "relaxed_in": "r²SCAN", "starting_structure": "a calculated one from the Materials Project"}, "ground_state": {"method": "r²SCAN", "program": "dft", "energy_above_hull_meV_per_atom": 33, "band_gap_eV": 0.44, "magnetic_order": "ferromagnetic", "kind_of_order_is_decided_in_this_method": false}, "notes_on_the_results": {"notes": ["With 2% less and more volume (steps of 0.02 in ln V), and the shape and atoms relaxed, in the same magnetic order, the pressure changes by +1.56 and −1.43 GPa, which is a bulk modulus of 74.8 GPa. Each 1% of volume changes a by 0.32% and c by 0.36%.", "The r²SCAN gap changes by −4 meV when squeezed and by +3 meV when stretched, so dE/d ln V is 0.17 eV and dE/dP is −2.3 meV per GPa.", "The least direct gap changes by 0 meV when squeezed and by −1 meV when stretched, so its dE/d ln V is −0.02 eV and its dE/dP is 0.2 meV per GPa.", "The integral of the spin density's size, which is 0.09 μB per atom, changes by −0.43% when squeezed and by +0.46% when stretched, so d ln m/d ln V is 0.22. The net moment doesn't change.", "A slope of under 1 eV in the volume is within the method's error, so even its sign is unsure.", "The remaining notes are on the crystal's structure and ground state.", "The magnetic order is undecided, since the lowest states are too close to rank with confidence.", "The gap depends on the order: in r²SCAN and on the same k-points, another state, with opposed spins and no net moment, has a gap that is 0.06 eV wider.", "Without a U, the gap in r²SCAN of a compound with moments on an open d shell can be several times too narrow."]}, "run_times": {"this_property": ["r²SCAN relaxation in a fixed cell, 5 runs (14 atoms, 5×5×5 k-mesh, spin-polarised): from 12 s to 20 s (both of those: 4 steps) on 16 vCPUs (AMD EPYC), summing to 74 s.", "r²SCAN single point with band energies, 3 runs (14 atoms, 5×5×5 k-mesh, bands at 15 k-points, spin-polarised): 8 to 11 s each on 16 vCPUs (AMD EPYC), summing to 29 s.", "Together these used 27 vCPU-minutes."]}}